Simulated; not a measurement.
{"step": "Ta(NH3)Cp(CO)4* → TaCp(CO)4* + NH3*", "abbreviations": {"Cp": "cyclopentadienyl, C5H5"}, "face": "ε-TaN(10-11)", "about": "Part of a network of reactions for the thermal atomic layer deposition of TaN on itself. The slab was cut from the crystal at rev-vdW-DF2's lattice (a = 5.210, c = 2.913 Å), and is 9.2 Å thick, with its lowest 58% of atoms held and N outermost. In rev-vdW-DF2 it had the lowest surface energy of 12 endings with the film's own formula, of 4 low-index faces that aren't polar, each in its smallest cell. In rev-vdW-DF2's tests of this slab with Cl, CO and an adatom, a finer k-mesh than the energies' moved an energy of adsorption by up to 0.02 eV (0.7%), a wider cell (where the site was the same) by 0.006 eV (0.3%), and more held layers by 0.03 eV (1.1%), where the percentages are of those energies' mean size. Vibrations are taken on a rigid slab, so by the reduced mass the stretch of a bond to one of its N, other than H's, can be a quarter or more too low. The film is taken to be this form of the crystal, though it may grow in another, or be amorphous.", "method": "Plane-wave PAW DFT in our DFT code. rev-vdW-DF2 made the structures and vibrations, from starts that learned potentials proposed, and r²SCAN+rVV10, optB88-vdW and RPBE are single points on those structures. optB88-vdW is close kin to rev-vdW-DF2, so their agreement shows little, and RPBE has no dispersion, so it binds large fragments too weakly. A star marks what is adsorbed. Each fragment is alone in its cell on a clean face, where a film that grows is crowded and rough. Energies are electronic, with no zero-point energy unless they say so. The slab is Ta84N84, with its lowest 98 atoms held, in a cell of 1.96 nm² by 27.5 Å, with a dipole correction. Its k-mesh is 2×2 shifted for structures and 2×2 shifted for energies, which are extrapolated from a Gaussian smearing of 0.2 eV. Each energy had a search for lower electronic states. rev-vdW-DF2's also tested for a magnet, and the other methods have spin only where it found one. Wavenumbers are with the slab held still, so by the reduced mass the stretch of a bond to one of its atoms is too low, by up to about half where that atom is much the lighter. Reactants and products are each at their lowest found, and apart, from runs that aren't among those timed here. For a metal complex that any cycle doses, a whole silane, H2, O2, O3 and N2O, that is only among the forms in which it lands from the gas. Atoms count as bonded within 1.22 times the sum of their covalent radii plus 0.1 Å, and hollows of different stacking aren't told apart.", "search": "The learned potential PET-MAD began 18 scans and 40 guesses with the bonds half made, and refined the lowest, which it also tried at 24 other places. Another learned potential climbed from 32 copies of the lowest tops. A second search began from a low pose of Ta(NH3)Cp(CO)4* that DFT had relaxed. DFT tried 4 of the lowest paths, and a lower one may exist. Moves between sites and conformers are taken to be faster than the step. One calculator jumped between all these structures, which is the likely cause of any warning on its trajectory's energy.", "known_errors": ["Against 15 barriers of small molecules on Ru, Rh, Ir and NiAl, derived from measurements (three are those of functionals that match molecular beams, one of them RPBE), the mean absolute error was 0.41 eV (46% of the mean size) in rev-vdW-DF2, 0.50 (55%) in r²SCAN+rVV10, 0.35 (39%) in optB88-vdW and 0.16 (18%) in RPBE. On average rev-vdW-DF2 put the 7 from the gas 0.56 eV (77%) too low, the 5 splittings on the surface 0.29 eV (31%) too low and the 3 recombinations 0.28 eV (22%) too high. In rev-vdW-DF2, 29 differences between them of over 0.2 eV (0.87 on average) were 58% off, and 86% had the right sign. So rev-vdW-DF2 missed our pass mark (0.2 eV and 25%, with differences under 50% off and 85% right in sign). RPBE met it. Trends between faces are barely tested. No measured case had a halogen, a precursor or a large ligand, or was on Mo or a silicide.", "In all 26 whole reactions that were checked against tabulated enthalpies (of metal halides, carbonyls and RuO₄), all four methods put the way from the gaseous precursor to the film too far uphill, by a mean 1.6 to 1.9 eV a molecule (47% to 57% of the mean size). Their spread doesn't show this error, and how it's shared among the steps is unknown.", "A random 162 steps were searched again on PET-MAD alone, about three times as hard and from another seed. In rev-vdW-DF2 its top was over 0.1 eV lower (about 14% of a typical barrier) in 24, and that much higher in 11. Only 10 of the lower ones were converged saddles that lead to the products, and those were at most 0.5 eV lower.", "As a test of the program alone, VASP made r²SCAN+rVV10 single points on the same structures for 1099 steps of smaller fragments without spin. Its barriers differed from our DFT code's by a mean 0.004 eV (0.6% of their mean size), and by at most 0.03."], "outcome": "The top is a saddle that was converged on DFT's forces, with a negative curvature along its mode. DFT relaxations from its two sides gave the structures before and after it. Those could stop at 0.05 eV/Å, so either may be a shelf and no true minimum.", "top_above_the_reactants_eV": {"rev-vdW-DF2": 0.75, "r²SCAN+rVV10": 0.81, "optB88-vdW": 0.74, "RPBE": 0.6, "range": "0.21 eV, 29% of their mean size (0.07 eV without RPBE)"}, "reaction_energy_eV": {"rev-vdW-DF2": -1.09, "r²SCAN+rVV10": -1.18, "optB88-vdW": -1.19, "RPBE": -1.35, "range": "0.26 eV, 22% of their mean size (0.10 eV without RPBE)", "signs": "agree"}, "rates": {"about": "By transition-state theory, at kT/h over the highest in free energy of the top and the two sides, with no tunnelling, diffusion or count of equivalent paths. Where two fragments meet, a constant is per site, and is to be multiplied by both coverages. The adsorbate's atoms vibrate harmonically on a rigid slab, with imaginary modes and those under 50 cm⁻¹ raised to that, which understates the entropy of what is loosely bound.", "°C": [200, 300, 400], "forward": {"rev-vdW-DF2_zero_point_change_to_the_top_eV": -0.07, "rev-vdW-DF2_prefactor_over_the_top_at_300_°C_per_s": "1.7e+13", "log10_rate_constant_per_s": {"rev-vdW-DF2": [5.9, 7.3, 8.2], "r²SCAN+rVV10": [5.3, 6.8, 7.8], "optB88-vdW": [6.0, 7.4, 8.3], "RPBE": [7.6, 8.6, 9.4], "range": [2.3, 1.8, 1.6], "range_without_RPBE": [0.7, 0.6, 0.5]}}, "backward": {"rev-vdW-DF2_zero_point_change_to_the_top_eV": -0.08, "rev-vdW-DF2_prefactor_over_the_top_at_300_°C_per_s": "5.6e+12", "log10_rate_constant_per_s": {"rev-vdW-DF2": [-6.1, -2.8, -0.4], "r²SCAN+rVV10": [-7.6, -4.0, -1.5], "optB88-vdW": [-7.0, -3.5, -1.0], "RPBE": [-7.2, -3.7, -1.2], "range": [1.5, 1.2, 1.1], "range_without_RPBE": [1.5, 1.2, 1.1]}}}, "in_rev-vdW-DF2": {"apart": {"Ta(NH3)Cp(CO)4*": "Ta to 1 N and 3 Ta; C to 3 Ta (×2); O to 2 Ta (×2); O to 1 Ta; C to 2 Ta", "TaCp(CO)4*": "Ta to 1 N and 2 Ta; C to 2 Ta; C to 1 Ta; C to 3 Ta; O to 2 Ta; O to 1 Ta", "NH3*": "N to 1 Ta"}, "along_the_path": {"before": {"eV_against_the_top_on_the_structures_mesh": -0.77, "parting_Ta1–N20_Å": 2.27, "bonded": "Ta to 1 N and 3 Ta; C to 3 Ta (×2); O to 2 Ta (×2); O to 1 Ta; C to 2 Ta"}, "top": {"eV_against_the_top_on_the_structures_mesh": 0.0, "parting_Ta1–N20_Å": 3.47, "bonded": "Ta to 1 N and 3 Ta; C to 3 Ta (×2); O to 2 Ta (×2); O to 1 Ta; C to 2 Ta"}, "after": {"eV_against_the_top_on_the_structures_mesh": -1.69, "parting_Ta1–N20_Å": 5.88, "bonded": "Ta to 1 N and 3 Ta; C to 3 Ta (×2); O to 2 Ta (×2); O to 1 Ta; C to 2 Ta; N to 1 Ta"}}, "at_the_top": {"bonds_to_the_slab_Å": {"Ta1–N(s)": [2.22], "Ta1–Ta(s)": [2.84, 2.98, 3.34], "C12–Ta(s)": [2.22, 2.42, 2.42], "O13–Ta(s)": [2.19, 2.27], "C16–Ta(s)": [2.2, 2.27, 2.77], "O17–Ta(s)": [2.03], "C18–Ta(s)": [2.19, 2.3], "O19–Ta(s)": [2.09, 2.25]}, "own_bonds_Å": {"C2–C4": 1.4, "C4–C6": 1.41, "Ta1–C8": 2.41, "C6–C8": 1.43, "Ta1–C10": 2.4, "C2–C10": 1.43, "C8–C10": 1.44, "Ta1–C12": 2.25, "C12–O13": 1.42, "Ta1–C14": 2.17, "C14–O15": 1.15, "Ta1–C16": 2.22, "C16–O17": 1.36, "Ta1–C18": 2.37, "C18–O19": 1.42}, "bader_charge_e": -3.14, "bader_charges_e": {"Ta1": 1.97, "C2": -0.04, "C4": -0.04, "C6": -0.04, "C8": -0.22, "C10": -0.23, "C12": -0.47, "O13": -1.11, "C14": 0.89, "O15": -1.1, "C16": -0.4, "O17": -1.09, "C18": -0.43, "O19": -1.09, "N20": -1.03}, "work_function_eV": {"clean": 4.27, "with_it": 4.53}, "d_band_centre_of_the_bonded_atoms_when_clean_eV": 0.94, "largest_move_of_a_slab_atom_Å": 0.18, "wavenumbers_cm-1": "95i 50 57 63 69 90 115 116 122 130 139 157 168 179 196 213 239 259 274 305 310 312 319 341 362 381 403 419 423 457 504 509 544 564 577 580 595 734 746 774 816 819 831 839 866 894 982 998 1009 1042 1052 1069 1116 1241 1332 1347 1409 1440 1582 1611 2008 3091 3111 3122 3129 3141 3344 3465 3483", "structure_Å": "Ta1 0.00 0.00 1.32; C2 -1.03 1.95 3.70; H3 -1.16 3.02 3.51; C4 -0.27 1.39 4.74; H5 0.31 1.94 5.47; C6 -0.28 -0.01 4.56; H7 0.28 -0.73 5.15; C8 -1.10 -0.34 3.44; H9 -1.53 -1.32 3.26; C10 -1.58 0.90 2.89; H11 -2.45 1.01 2.25; C12 -0.01 2.05 0.38; O13 -0.16 3.43 0.66; C14 1.48 0.95 2.60; O15 2.39 1.42 3.13; C16 -1.82 -1.10 0.68; O17 -2.96 -1.47 1.31; C18 2.17 -0.79 0.81; O19 3.37 -0.04 0.65; N20 1.11 -2.76 3.11; H21 0.98 -3.24 2.22; H22 1.07 -3.45 3.86; H23 2.06 -2.36 3.09; Ta(s) -1.02 -1.97 -1.18; Ta(s) -1.61 1.18 -0.89; N(s) 0.00 -0.15 -0.89; Ta(s) 1.95 0.93 -0.52; Ta(s) 1.01 3.57 -1.19; Ta(s) -1.73 4.57 -0.52; Ta(s) -3.77 -0.92 -0.47; Ta(s) 2.15 -2.46 -0.78; Ta(s) 4.64 -0.14 -1.20"}}, "notes": ["Whatever has over nine atoms other than H is in a wider cell than the rest. Each energy is taken against its own cell's clean slab."], "run_times": ["a search for a fragment's poses with the learned potential PET-MAD (191 atoms): 2,284 s on 16 vCPUs (AMD EPYC).", "a search for a step's saddles with the learned potential PET-MAD, 2 runs (191 atoms): 2,996 to 9,318 s each on 16 vCPUs (AMD EPYC, Intel Xeon).", "rev-vdW-DF2 search for a saddle and its ends in our DFT code, with the learned potential PET-MAD choosing the steps, 2 runs (191 atoms): 5,485 to 31,694 s each on 16 vCPUs (AMD EPYC, Intel Xeon).", "rev-vdW-DF2 relaxation of a slab in our DFT code (168 atoms): 202 s on 16 vCPUs (Intel Xeon).", "a run of our DFT code that needed more memory, 2 runs (168 to 191 atoms): 312 to 435 s each on 16 vCPUs (AMD EPYC, Intel Xeon).", "rev-vdW-DF2 single point on a slab in our DFT code, with a search for lower electronic states, 2 runs (168 to 191 atoms): 694 to 890 s each on 32 vCPUs (AMD EPYC).", "r²SCAN+rVV10 single point on a slab in our DFT code, with a search for lower electronic states, 2 runs (168 to 191 atoms): 442 to 1,000 s each on 16 vCPUs (AMD EPYC, Intel Xeon).", "optB88-vdW single point on a slab in our DFT code, with a search for lower electronic states, 2 runs (168 to 191 atoms): 244 to 496 s each on 16 vCPUs (AMD EPYC, Intel Xeon).", "RPBE single point on a slab in our DFT code, with a search for lower electronic states, 2 runs (168 to 191 atoms): 218 to 431 s each on 16 vCPUs (AMD EPYC, Intel Xeon).", "rev-vdW-DF2 single point on a slab in our DFT code, with a search for lower electronic states (168 atoms): 192 s on 16 vCPUs (AMD EPYC).", "searches for saddles and their ends with a learned potential, and not DFT (191 atoms): 65 s on one shared H100.", "rev-vdW-DF2 force constants of an adsorbate by finite differences in our DFT code, 4 runs (191 atoms): 3,142 to 7,279 s each on 16 vCPUs (AMD EPYC, Intel Xeon)."]}